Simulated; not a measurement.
{"material": "SrGeO₃/La₀.₅Bi₀.₅GaO₃ on SrTiO₃(001)", "family": "junctions of perovskite oxides", "design": {"substrate": "SrTiO3", "face": "001", "first": "SrGeO3", "second": "La0.5Bi0.5GaO3"}, "junction": "SrGeO₃/La₀.₅Bi₀.₅GaO₃ on SrTiO₃(001)", "structure": "perovskite", "substrate": "SrTiO₃", "face": "(001)", "method": {"program": "dft", "version": "0.2.0 for most permittivities and relaxations of superlattices", "settings": "PAW at 520 eV. Each layer is relaxed in r²SCAN as a strained bulk crystal. Its band edges are those of a dielectric-dependent hybrid, which is PBE0 with its share of exact exchange set once to the inverse of the layer's electronic permittivity in r²SCAN. r²SCAN adds the shifts from a finer k-mesh and from spin–orbit coupling. The potentials at the atoms of an r²SCAN superlattice line up the two layers, whose middles are held while the interfaces relax, and the barriers are the mean of its two interfaces'."}, "check_against_measurements": {"summary": "The barrier for holes was compared with five measured junctions (Schafranek et al., 2011; Treske et al., 2015; Baniecki et al., 2017; Kim et al., 2019; Hoffmann et al., 2026), which are too few for a verdict. Two of the five are photoemission values that their authors think 0.3 and 0.4 eV too small, and two more junctions were left out since laboratories disagree. Its mean error was 0.58 eV in a value, more than the measured values' mean size of 0.34 eV, and 0.43 eV in a change between two junctions, which beats predicting no change (0.73 eV) only through one of the five. Two barriers calculated as 1.1 eV were measured as 0.16 and 0.30 eV, and one calculated as −0.54 eV as 0.15 eV. HSE06, which hadn't been chosen beforehand, did better on the same five, with 0.37 eV in a value and 0.16 eV in a change. The barrier for electrons did worse than predicting no change, with a mean error of 1.2 eV on six junctions, whose values were derived from valence offsets and gaps, or from tunnelling fits that their authors call underestimates (Kim et al., 2017 and 2019; Cho et al., 2021). Alloys and the gaps are unchecked.", "properties": {"barrier for holes": {"bar": "missed, with too few cases, an error in a change of 0.43 eV, against a bar of 0.35 and 0.73 for predicting no change, and an error in a value of 0.58 eV, against a bar of 0.17", "least_change_taken_as_resolved": "0.75 eV"}}, "failed": {"barrier for electrons": "an error in a change of 0.83 eV, against a bar of 0.13 and 0.27 for predicting no change"}}, "warnings": "An alloy is one small ordered cell, the interfaces are undoped, and the atoms don't vibrate. Whether a layer could be grown, or would relax its strain, separate or take another structure, is untested. Each bulk layer keeps a centre of inversion, so a ferroelectric is calculated unpolarised. The superlattice's free planes can polarise. In five junctions with a titanate, barring their moves in the plane changed the r²SCAN line-up by up to 0.05 eV. Relaxed in the DFT code's r²SCAN, eleven alloys' lattice constants lay from 0.1% below to 0.8% above the interpolated ones, so an alloy's strains can be out by that much. Two B cations in equal amounts are in rock-salt order, whose gap may be far from a random alloy's. The layers share an AO plane at one interface and a BO₂ plane at the other, and the barriers are the mean of the two. Those planes leave no charge even where the cations' valences differ, so any electron gas is left out.", "definitions": "The barrier for electrons is the second layer's conduction edge less the first's, and that for holes is the first's valence edge less the second's. Of the four methods, the last is the result, and the only one that the check against measurements speaks of. The substrate only sets the lattice in the plane. Strain is positive under tension, against a lattice that in an alloy is interpolated linearly between calculated ones.", "barriers_from_the_first_layer_into_the_second_eV": {"r²SCAN": {"electrons": 3.136, "holes": -0.138}, "HSE06": {"electrons": 3.258, "holes": -0.422}, "dielectric-dependent hybrid": {"electrons": 3.221, "holes": -0.554}, "that hybrid with spin–orbit coupling": {"electrons": 2.453, "holes": -0.549}}, "calculated_alignment": "staggered (type II)", "layers": [{"material": "SrGeO₃", "is_an_ordered_model_of_an_alloy": false, "strains_along_the_cell_vectors_in_the_plane_percent": [2.71, 2.71], "principal_strains_in_the_plane_percent": [2.71, 2.71], "strain_along_the_growth_percent": -1.91, "mean_bonds_A": {"Ge–O": 1.927}, "mean_B_O_B_angles_degrees": {"in the plane": 174.7, "across the plane": 171.5}, "electronic_permittivity_r2scan": 4.57, "share_of_exact_exchange": 0.219, "orbitals_of_the_edges_r2scan": {"valence": {"O 2p": 0.999}, "conduction": {"O 2s": 0.176, "O 2p": 0.274, "Ge 4s": 0.545}}, "gap_eV": {"r²SCAN": 0.878, "HSE06": 1.802, "dielectric-dependent hybrid": 2.205, "that hybrid with spin–orbit coupling": 2.206}, "structure_before_relaxing_A": {"symbols": ["O", "O", "O", "O", "O", "O", "O", "O", "O", "O", "O", "O", "Ge", "Ge", "Ge", "Ge", "Sr", "Sr", "Sr", "Sr"], "cell": [[5.524, 0.0, 0.0], [0.0, 5.524, 0.0], [0.0, 0.0, 7.484738]], "positions": [[1.2429, 1.5191, -0.18711], [4.0049, 1.2429, 0.18711], [1.5191, 4.2811, -0.18711], [4.2811, 4.0049, 0.18711], [0.276213, 0.0, 1.871184], [2.485787, 2.762, 1.871184], [1.2429, 1.5191, 3.929479], [4.0049, 1.2429, 3.555259], [1.5191, 4.2811, 3.929479], [4.2811, 4.0049, 3.555259], [-0.276213, 0.0, 5.613553], [3.038213, 2.762, 5.613553], [0.0, 0.0, 0.0], [2.762, 2.762, 0.0], [0.0, 0.0, 3.742369], [2.762, 2.762, 3.742369], [2.762, 0.0, 1.871184], [0.0, 2.762, 1.871184], [2.762, 0.0, 5.613553], [0.0, 2.762, 5.613553]]}, "structure_after_relaxing_A": {"symbols": ["O", "O", "O", "O", "O", "O", "O", "O", "O", "O", "O", "O", "Ge", "Ge", "Ge", "Ge", "Sr", "Sr", "Sr", "Sr"], "cell": [[5.524, 0.0, 0.0], [0.0, 5.524, 0.0], [0.0, 0.0, 7.460785]], "positions": [[1.381008, 1.380993, 7.370577], [4.143008, 1.381007, 0.090207], [1.380992, 4.142993, 7.370577], [4.142992, 4.143007, 0.090207], [0.1378, -4e-06, 1.865196], [2.6242, 2.761996, 1.865196], [1.381008, 1.380993, 3.8206], [4.143008, 1.381007, 3.640185], [1.380992, 4.142993, 3.8206], [4.142992, 4.143007, 3.640185], [5.3862, 4e-06, 5.595589], [2.8998, 2.762004, 5.595589], [0.0, -0.0, -0.0], [2.762, 2.762, -0.0], [0.0, -0.0, 3.730392], [2.762, 2.762, 3.730392], [2.754228, 5e-06, 1.865196], [0.007772, 2.762005, 1.865196], [2.769772, -5e-06, 5.595589], [-0.007772, 2.761995, 5.595589]]}}, {"material": "La₀.₅Bi₀.₅GaO₃", "is_an_ordered_model_of_an_alloy": true, "strains_along_the_cell_vectors_in_the_plane_percent": [0.49, 0.49], "principal_strains_in_the_plane_percent": [0.49, 0.49], "strain_along_the_growth_percent": -0.27, "mean_bonds_A": {"Ga–O": 1.994}, "mean_B_O_B_angles_degrees": {"in the plane": 155.7, "across the plane": 154.7}, "electronic_permittivity_r2scan": 5.34, "share_of_exact_exchange": 0.187, "orbitals_of_the_edges_r2scan": {"valence": {"O 2p": 0.842, "La 4f": 0.006, "Bi 6s": 0.133}, "conduction": {"O 2s": 0.064, "O 2p": 0.126, "Ga 4p": 0.023, "La 5d": 0.084, "La 4f": 0.074, "Bi 6p": 0.623}}, "gap_eV": {"r²SCAN": 3.876, "HSE06": 4.637, "dielectric-dependent hybrid": 4.872, "that hybrid with spin–orbit coupling": 4.11}, "structure_before_relaxing_A": {"symbols": ["O", "O", "O", "O", "O", "O", "O", "O", "O", "O", "O", "O", "Ga", "Ga", "Ga", "Ga", "La", "Bi", "La", "Bi"], "cell": [[5.524, 0.0, 0.0], [0.0, 5.524, 0.0], [0.0, 0.0, 7.751179]], "positions": [[1.2429, 1.5191, -0.193778], [4.0049, 1.2429, 0.193778], [1.5191, 4.2811, -0.193778], [4.2811, 4.0049, 0.193778], [0.276202, 0.0, 1.937795], [2.485798, 2.762, 1.937795], [1.2429, 1.5191, 4.069367], [4.0049, 1.2429, 3.681812], [1.5191, 4.2811, 4.069367], [4.2811, 4.0049, 3.681812], [-0.276202, 0.0, 5.813384], [3.038202, 2.762, 5.813384], [0.0, 0.0, 0.0], [2.762, 2.762, 0.0], [0.0, 0.0, 3.87559], [2.762, 2.762, 3.87559], [2.762, 0.0, 1.937795], [0.0, 2.762, 1.937795], [2.762, 0.0, 5.813384], [0.0, 2.762, 5.813384]]}, "structure_after_relaxing_A": {"symbols": ["O", "O", "O", "O", "O", "O", "O", "O", "O", "O", "O", "O", "Ga", "Ga", "Ga", "Ga", "La", "Bi", "La", "Bi"], "cell": [[5.524, 0.0, 0.0], [0.0, 5.524, 0.0], [0.0, 0.0, 7.752802]], "positions": [[1.173041, 1.588427, 7.430064], [3.931192, 1.172558, 0.276139], [1.592808, 4.351442, 7.476663], [4.350959, 3.935573, 0.322739], [0.384519, 0.153914, 1.938201], [2.308434, 2.808097, 1.938201], [1.173041, 1.588427, 4.19914], [3.931192, 1.172558, 3.600262], [1.592808, 4.351442, 4.15254], [4.350959, 3.935573, 3.553663], [5.139481, -0.153914, 5.814602], [3.215566, 2.715903, 5.814602], [-0.0, -0.0, -0.0], [2.762, 2.762, -0.0], [-0.0, -0.0, 3.876401], [2.762, 2.762, 3.876401], [2.804099, -0.182263, 1.938201], [-0.015838, 2.518895, 1.938201], [2.719901, 0.182263, 5.814602], [0.015838, 3.005105, 5.814602]]}}], "superlattice": {"thicknesses_A": {"La₀.₅Bi₀.₅GaO₃": 21.3, "SrGeO₃": 24.2}, "atoms_held": [1, 3, 6, 8, 11, 14, 17, 20, 23, 26, 29, 31, 34, 36, 39, 42, 45, 48, 51, 53, 56, 59, 63, 66, 70, 73, 76, 79, 82, 85, 89, 92, 95, 98, 102, 105, 108, 111, 115, 118], "structure_before_relaxing_A": {"symbols": ["O", "O", "O", "O", "O", "O", "O", "O", "O", "O", "O", "O", "O", "O", "O", "O", "O", "O", "O", "O", "O", "O", "O", "O", "O", "O", "O", "O", "O", "O", "O", "O", "O", "Ga", "Ga", "Ga", "Ga", "Ga", "Ga", "Ga", "Ga", "Ga", "Ga", "Ga", "La", "La", "La", "Bi", "Bi", "Bi", "La", "La", "Bi", "Bi", "Bi", "O", "O", "O", "O", "O", "O", "O", "O", "O", "O", "O", "O", "O", "O", "O", "O", "O", "O", "O", "O", "O", "O", "O", "O", "O", "O", "O", "O", "O", "O", "O", "O", "O", "O", "O", "O", "O", "O", "O", "Ge", "Ge", "Ge", "Ge", "Ge", "Ge", "Ge", "Ge", "Ge", "Ge", "Ge", "Ge", "Ge", "Sr", "Sr", "Sr", "Sr", "Sr", "Sr", "Sr", "Sr", "Sr", "Sr", "Sr", "Sr", "Sr"], "cell": [[5.524, 0.0, 0.0], [0.0, 5.524, 0.0], [0.0, 0.0, 45.567757]], "positions": [[1.173041, 1.588427, 45.245018], [1.173041, 1.588427, 7.430064], [1.173041, 1.588427, 15.182866], [3.931192, 1.172558, 8.028941], [3.931192, 1.172558, 15.781743], [1.592808, 4.351442, 45.291617], [1.592808, 4.351442, 7.476663], [1.592808, 4.351442, 15.229465], [4.350959, 3.935573, 8.075541], [4.350959, 3.935573, 15.828343], [0.384519, 0.153914, 1.938201], [0.384519, 0.153914, 9.691003], [0.384519, 0.153914, 17.443805], [2.308434, 2.808097, 1.938201], [2.308434, 2.808097, 9.691003], [2.308434, 2.808097, 17.443805], [1.173041, 1.588427, 4.19914], [1.173041, 1.588427, 11.951942], [1.173041, 1.588427, 19.704744], [3.931192, 1.172558, 3.600262], [3.931192, 1.172558, 11.353064], [3.931192, 1.172558, 19.105866], [1.592808, 4.351442, 4.15254], [1.592808, 4.351442, 11.905342], [1.592808, 4.351442, 19.658144], [4.350959, 3.935573, 3.553663], [4.350959, 3.935573, 11.306465], [4.350959, 3.935573, 19.059267], [5.139481, 5.370086, 5.814602], [5.139481, 5.370086, 13.567404], [3.215566, 2.715903, 5.814602], [3.215566, 2.715903, 13.567404], [3.215566, 2.715903, 21.320206], [0.0, 0.0, -0.0], [0.0, 0.0, 7.752802], [0.0, 0.0, 15.505604], [2.762, 2.762, 7.752802], [2.762, 2.762, 15.505604], [0.0, 0.0, 3.876401], [0.0, 0.0, 11.629203], [0.0, 0.0, 19.382005], [2.762, 2.762, 3.876401], [2.762, 2.762, 11.629203], [2.762, 2.762, 19.382005], [2.804099, 5.341737, 1.938201], [2.804099, 5.341737, 9.691003], [2.804099, 5.341737, 17.443805], [5.508162, 2.518895, 1.938201], [5.508162, 2.518895, 9.691003], [5.508162, 2.518895, 17.443805], [2.719901, 0.182263, 5.814602], [2.719901, 0.182263, 13.567404], [0.015838, 3.005105, 5.814602], [0.015838, 3.005105, 13.567404], [0.015838, 3.005105, 21.320206], [1.381008, 1.380993, 23.095194], [1.381008, 1.380993, 30.555979], [1.381008, 1.380993, 38.016764], [4.143008, 1.381007, 23.275609], [4.143008, 1.381007, 30.736394], [4.143008, 1.381007, 38.197179], [4.143008, 1.381007, 0.090207], [1.380992, 4.142993, 23.095194], [1.380992, 4.142993, 30.555979], [1.380992, 4.142993, 38.016764], [4.142992, 4.143007, 23.275609], [4.142992, 4.143007, 30.736394], [4.142992, 4.143007, 38.197179], [4.142992, 4.143007, 0.090207], [0.1378, 5.523996, 25.050598], [0.1378, 5.523996, 32.511383], [0.1378, 5.523996, 39.972168], [2.6242, 2.761996, 25.050598], [2.6242, 2.761996, 32.511383], [2.6242, 2.761996, 39.972168], [1.381008, 1.380993, 27.006002], [1.381008, 1.380993, 34.466787], [1.381008, 1.380993, 41.927572], [4.143008, 1.381007, 26.825587], [4.143008, 1.381007, 34.286372], [4.143008, 1.381007, 41.747157], [1.380992, 4.142993, 27.006002], [1.380992, 4.142993, 34.466787], [1.380992, 4.142993, 41.927572], [4.142992, 4.143007, 26.825587], [4.142992, 4.143007, 34.286372], [4.142992, 4.143007, 41.747157], [5.3862, 4e-06, 21.320206], [5.3862, 4e-06, 28.780991], [5.3862, 4e-06, 36.241776], [5.3862, 4e-06, 43.702561], [2.8998, 2.762004, 28.780991], [2.8998, 2.762004, 36.241776], [2.8998, 2.762004, 43.702561], [0.0, 0.0, 23.185402], [0.0, 0.0, 30.646187], [0.0, 0.0, 38.106972], [2.762, 2.762, 23.185402], [2.762, 2.762, 30.646187], [2.762, 2.762, 38.106972], [2.762, 2.762, 0.0], [0.0, 0.0, 26.915794], [0.0, 0.0, 34.376579], [0.0, 0.0, 41.837364], [2.762, 2.762, 26.915794], [2.762, 2.762, 34.376579], [2.762, 2.762, 41.837364], [2.754228, 5e-06, 25.050598], [2.754228, 5e-06, 32.511383], [2.754228, 5e-06, 39.972168], [0.007772, 2.762005, 25.050598], [0.007772, 2.762005, 32.511383], [0.007772, 2.762005, 39.972168], [2.769772, 5.523995, 21.320206], [2.769772, 5.523995, 28.780991], [2.769772, 5.523995, 36.241776], [2.769772, 5.523995, 43.702561], [5.516228, 2.761995, 28.780991], [5.516228, 2.761995, 36.241776], [5.516228, 2.761995, 43.702561]]}, "structure_after_relaxing_A": {"symbols": ["O", "O", "O", "O", "O", "O", "O", "O", "O", "O", "O", "O", "O", "O", "O", "O", "O", "O", "O", "O", "O", "O", "O", "O", "O", "O", "O", "O", "O", "O", "O", "O", "O", "Ga", "Ga", "Ga", "Ga", "Ga", "Ga", "Ga", "Ga", "Ga", "Ga", "Ga", "La", "La", "La", "Bi", "Bi", "Bi", "La", "La", "Bi", "Bi", "Bi", "O", "O", "O", "O", "O", "O", "O", "O", "O", "O", "O", "O", "O", "O", "O", "O", "O", "O", "O", "O", "O", "O", "O", "O", "O", "O", "O", "O", "O", "O", "O", "O", "O", "O", "O", "O", "O", "O", "O", "Ge", "Ge", "Ge", "Ge", "Ge", "Ge", "Ge", "Ge", "Ge", "Ge", "Ge", "Ge", "Ge", "Sr", "Sr", "Sr", "Sr", "Sr", "Sr", "Sr", "Sr", "Sr", "Sr", "Sr", "Sr", "Sr"], "cell": [[5.524, 0.0, 0.0], [0.0, 5.524, 0.0], [0.0, 0.0, 45.567757]], "positions": [[1.358957, 1.477061, 45.509044], [1.173041, 1.588427, 7.430064], [1.139001, 1.619946, 15.220904], [3.931192, 1.172558, 8.028941], [3.905834, 1.140923, 15.760391], [1.504978, 4.184247, 45.466075], [1.592808, 4.351442, 7.476663], [1.608928, 4.367245, 15.237238], [4.350959, 3.935573, 8.075541], [4.367199, 3.924235, 15.802265], [0.286865, 0.15893, 1.943608], [0.384519, 0.153914, 9.691003], [0.36684, 0.163054, 17.430107], [2.405813, 2.790016, 1.935243], [2.308434, 2.808097, 9.691003], [2.352525, 2.790788, 17.415248], [1.155651, 1.615605, 4.123821], [1.173041, 1.588427, 11.951942], [1.221412, 1.539255, 19.557048], [3.924193, 1.169561, 3.621394], [3.931192, 1.172558, 11.353064], [3.988185, 1.2098, 19.144333], [1.617298, 4.383703, 4.102737], [1.592808, 4.351442, 11.905342], [1.463332, 4.220194, 19.629306], [4.367929, 3.924485, 3.614535], [4.350959, 3.935573, 11.306465], [4.242969, 4.023027, 19.099493], [5.152412, 5.370687, 5.819011], [5.139481, 5.370086, 13.567404], [3.20466, 2.715537, 5.818833], [3.215566, 2.715903, 13.567404], [2.750548, 2.754712, 21.385676], [0.032773, -0.07205, -0.000268], [0.0, 0.0, 7.752802], [-0.008084, -0.016951, 15.499125], [2.762, 2.762, 7.752802], [2.794448, 2.769389, 15.497269], [-0.021377, -0.016462, 3.883216], [0.0, 0.0, 11.629203], [-0.006594, -0.018659, 19.399778], [2.788199, 2.785311, 3.878633], [2.762, 2.762, 11.629203], [2.842974, 2.730816, 19.335418], [2.776258, 5.405217, 1.911749], [2.804099, 5.341737, 9.691003], [2.826996, 5.350158, 17.457007], [5.562586, 2.45766, 1.942109], [5.508162, 2.518895, 9.691003], [5.614516, 2.467042, 17.439402], [2.70919, 0.18647, 5.80946], [2.719901, 0.182263, 13.567404], [-0.014026, 3.013445, 5.804166], [0.015838, 3.005105, 13.567404], [0.425961, 2.928665, 21.223255], [1.284625, 1.388943, 23.042799], [1.381008, 1.380993, 30.555979], [1.380172, 1.37898, 38.010057], [4.071245, 1.355845, 23.341001], [4.143008, 1.381007, 30.736394], [4.14504, 1.378127, 38.204791], [4.048926, 1.380157, 0.287261], [1.354059, 4.134451, 23.059403], [1.380992, 4.142993, 30.555979], [1.381008, 4.144181, 38.004198], [4.113452, 4.158099, 23.381618], [4.142992, 4.143007, 30.736394], [4.145452, 4.142344, 38.200684], [4.145761, 4.061114, 0.273457], [0.163281, 5.534639, 25.056384], [0.1378, 5.523996, 32.511383], [0.162078, 5.512925, 39.979297], [2.564225, 2.747593, 25.057264], [2.6242, 2.761996, 32.511383], [2.601505, 2.766946, 39.967108], [1.378838, 1.381132, 27.031907], [1.381008, 1.380993, 34.466787], [1.39228, 1.381055, 41.949384], [4.137983, 1.38716, 26.818427], [4.143008, 1.381007, 34.286372], [4.145586, 1.387615, 41.706762], [1.372496, 4.141415, 27.019766], [1.380992, 4.142993, 34.466787], [1.388059, 4.130481, 41.963484], [4.129994, 4.14525, 26.811734], [4.142992, 4.143007, 34.286372], [4.135011, 4.139444, 41.722217], [5.294319, -0.110154, 21.36567], [5.372364, -0.00294, 28.779775], [5.3862, 4e-06, 36.241776], [5.329136, 0.006989, 43.67443], [2.906894, 2.766309, 28.784152], [2.8998, 2.762004, 36.241776], [2.980952, 2.73461, 43.71505], [-0.037794, 0.039857, 23.180952], [0.0, 0.0, 30.646187], [0.003226, -0.001648, 38.108884], [2.870135, 2.789769, 23.2236], [2.762, 2.762, 30.646187], [2.76005, 2.762017, 38.109742], [2.738195, 2.755838, 0.024941], [-0.005763, 0.004452, 26.916919], [0.0, 0.0, 34.376579], [-0.010854, -0.002945, 41.843314], [2.75659, 2.76493, 26.924549], [2.762, 2.762, 34.376579], [2.776771, 2.76043, 41.839616], [2.730886, 0.010352, 25.084491], [2.754228, 5e-06, 32.511383], [2.753514, -0.001127, 39.967358], [0.022245, 2.769092, 25.054375], [0.007772, 2.762005, 32.511383], [0.011607, 2.761377, 39.970743], [2.796548, 5.594366, 21.311605], [2.766538, 5.524191, 28.789981], [2.769772, 5.523995, 36.241776], [2.767729, 5.533871, 43.670939], [5.513021, 2.763563, 28.78706], [5.516228, 2.761995, 36.241776], [5.534078, 2.75412, 43.699287]]}}, "run_times": ["r²SCAN relaxation of a strained layer in the DFT code, 4 runs (20 atoms): 21 to 51 s each on 16 vCPUs (AMD EPYC).", "r²SCAN bands and permittivity of a strained layer in the DFT code, 2 runs (20 atoms): 105 to 182 s each on 16 vCPUs (AMD EPYC, Intel Xeon).", "r²SCAN, HSE06, dielectric-dependent hybrid and spin–orbit levels of a strained layer in the DFT code, 2 runs (20 atoms): 83 to 174 s each on 16 vCPUs (AMD EPYC).", "r²SCAN relaxation of the superlattice (120 atoms): 635 s on 16 vCPUs (Intel Xeon)."]}